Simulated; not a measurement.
{"formula": "Cu2V2O7", "space_group": "C2/c", "property": "magnetic ground state among collinear orders", "method": {"name": "r²SCAN", "program": "dft", "known_error": "On insulators without a U in our tests, it told rightly whether a magnet has a net moment or is an antiferromagnet in 124 of 135, missed measured ordered moments by 0.4 μB on average, and gave an order to 9 of 22 that really have none."}, "notes": ["The moments are spins alone, and a site's is that within a sphere whose radius is about 0.4 of its atom's shortest bond.", "A label such as O2 counts that element's sites, in the structure's order."], "caution": "Some of these results are doubtful; see the notes after them.", "values": {"magnetic_order": "antiferromagnetic", "kind_of_order_is_decided_in_this_method": true, "net_moment_μB_per_formula_unit": 0.0, "site_moments_μB": {"Cu": [0.66, -0.66], "O2": [0.04, -0.04], "O3": [0.04, -0.04]}, "list_of_orders": [{"order": "the ground state's order (spins opposed in all of the Cu–Cu pairs at 2.95 Å, all at 3.25 Å and none at 4.67 Å)", "energy_meV_per_magnetic_atom": -15.8}, {"order": "spins opposed in all of the Cu–Cu pairs at 2.95 Å, none at 3.25 Å and all at 4.67 Å", "energy_meV_per_magnetic_atom": -14.9}, {"order": "spins opposed in all of the Cu–Cu pairs at 2.95 Å, all at 3.25 Å and all at 4.67 Å", "energy_meV_per_magnetic_atom": -7.6}, {"order": "spins opposed in all of the Cu–Cu pairs at 2.95 Å, none at 3.25 Å and none at 4.67 Å", "energy_meV_per_magnetic_atom": -7.5}, {"order": "parallel spins", "energy_meV_per_magnetic_atom": 0}]}, "structure": {"cell": {"a": 7.75, "b": 7.951, "c": 10.087, "beta": 109.85}, "sites": [["Cu", "8f", 0.1888, 0.0714, 0.4856], ["V", "8f", 0.2211, 0.2799, 0.7861], ["O", "4e", 0, 0.6304, 0.25], ["O", "8f", 0.1236, 0.0899, 0.1026], ["O", "8f", 0.2261, 0.0955, 0.8633], ["O", "8f", 0.2396, 0.2511, 0.3731]], "relaxed_in": "r²SCAN", "starting_structure": "a measured one from the Crystallography Open Database"}, "measured": ["The measured magnetic order of its Cu atoms is antiferromagnetic (quoted by Turnbull et al., Inorganic Chemistry, 2022).", "A real order can be non-collinear, or repeat over a longer distance than any of the few arrangements that are calculated."], "ground_state": {"method": "r²SCAN", "program": "dft", "energy_above_hull_meV_per_atom": 0}, "notes_on_the_results": {"notes": ["By their coarse meshes of k-points, the list's energies can be several meV off.", "Spins are opposed in all of the Cu–Cu pairs at 2.98 Å and in all at 3.24 Å. The spins form alternating (1 1 −1) layers, 1.9 to 3.4 Å apart.", "This is the lowest state found from ten collinear starts. The list's distances and energies, per Cu, are from rougher runs with fewer k-points, on the structure relaxed from parallel spins. With the two compared states relaxed and with the full k-points, this state lies 17.4 meV per Cu below parallel spins. The list leaves out further states, from −7.3 up.", "Without a U, the gap in r²SCAN of a compound with moments on an open d shell can be several times too narrow."]}}